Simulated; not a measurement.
{"formula": "CsAgHfS3", "space_group": "P2_1/m", "property": "spin–orbit splittings at the band edges", "method": {"name": "r²SCAN with spin–orbit coupling", "program": "dft", "known_error": "In our tests on 11 semiconductors with no atom heavier than tellurium, r²SCAN's split-off energies were typically 5% under the measured ones (in Carrier and Wei, arXiv:cond-mat/0403409), while its gaps are usually too narrow, and its spin splittings have had only one test against measurement (Sakano et al., arXiv:1205.3005)."}, "notes": ["The bands, and so the gap, were made self-consistent with spin–orbit coupling, with no atom moved.", "The crystal has an inversion, which with time reversal keeps every level twofold, so no band's spins are split.", "Coordinates of k are in the reciprocal axes of the conventional cell.", "The remaining notes are on the crystal's structure and ground state.", "r²SCAN+rVV10 puts Cu's and Ag's filled d levels too high, so such a compound's gap is typically 0.6 to 1.1 eV too narrow, and can close."], "values": {"r²SCAN_gap_without_the_coupling_eV": 1.25, "r²SCAN_gap_with_the_coupling_eV": 1.24, "valence_top_at": "Γ", "conduction_bottom_at": "zone-boundary point k = (0, 0, 0.5)", "valence_spin_splitting_meV": 0, "valence_spin_splitting_coefficient_α_eV_Å": 0, "conduction_spin_splitting_meV": 0, "conduction_spin_splitting_coefficient_α_eV_Å": 0}, "structure": {"cell": {"a": 8.712, "b": 3.835, "c": 9.879, "beta": 112.92}, "sites": [["Cs", "2e", 0.2464, 0.25, 0.274], ["Ag", "2e", 0.0675, 0.25, 0.6082], ["Hf", "2e", 0.6839, 0.25, 0.1525], ["S", "2e", 0.1316, 0.25, 0.8766], ["S", "2e", 0.5256, 0.25, 0.8689], ["S", "2e", 0.7474, 0.25, 0.4217]], "relaxed_in": "r²SCAN+rVV10", "starting_structure": "a calculated one from the Open Quantum Materials Database"}, "ground_state": {"method": "r²SCAN+rVV10", "program": "dft", "energy_above_hull_meV_per_atom": 0, "magnetic_order": "none"}, "notes_on_the_results": {"notes": ["Without the coupling, neither edge is a threefold level that lies clear of the other bands, so no split-off energy is given."]}, "run_times": {"this_property": ["r²SCAN single point, 2 runs (12 atoms): 28 s (36 k-points) and 35 s (120 k-points) on 4 vCPUs (Intel Xeon).", "r²SCAN single point with band energies (12 atoms, 36 k-points, bands at 86 k-points): 12 s on 16 vCPUs (Intel Xeon).", "r²SCAN single point with band energies (12 atoms, 36 k-points, bands at 20 k-points): 23 s on 4 vCPUs (Intel Xeon).", "r²SCAN+SOC single point with band energies (12 atoms, 36 k-points, with a search for the band edges over many further k-points): 27 s on 16 vCPUs (Intel Xeon).", "Together these used 16 vCPU-minutes."]}}